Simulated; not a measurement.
{"formula": "RbLi2SeCl", "space_group": "I4mm", "property": "effective masses", "method": {"name": "r²SCAN+rVV10 without spin–orbit coupling or phonons, as the bare bands' conductivity masses, averaged over each edge's carriers at 300 K", "program": "The DFT code and BoltzTraP2 26.3.1", "known_error": "In our tests against HSE06 with spin–orbit coupling, r²SCAN's mean masses were 8% off for the electrons of 12 semiconductors and 13% off for the holes of nine, which were mostly too light."}, "notes": ["A carrier's mass is the harmonic mean over directions.", "The distance to the next band is the least at one k-point, among the states within 0.1 eV of the edge.", "Values are capped at 50 mₑ. A heavier mass is only rough, and the interpolation's noise can make it far too light.", "Coordinates of k are in the reciprocal axes of the conventional cell.", "The remaining notes are on the crystal's structure and ground state.", "The gap in r²SCAN+rVV10 is typically 20 to 30% too narrow, by our tests."], "structure": {"cell": {"a": 4.208, "c": 13.274}, "sites": [["Rb", "2a", 0, 0, 0], ["Li", "4b", 0, 0.5, 0.2383], ["Se", "2a", 0, 0, 0.643], ["Cl", "2a", 0, 0, 0.3427]], "relaxed_in": "r²SCAN+rVV10", "starting_structure": "a calculated one from the Alexandria database"}, "values": {"electron_mass_mₑ": 0.42, "electron_masses_by_direction_mₑ": {"in the ab plane": 0.42, "along c": 0.43}, "electron_density_of_states_mass_mₑ": 0.41, "effective_density_of_conduction_states_at_300_K_per_cm3": 6.6e+18, "conduction_bottom_at": "Γ", "distance_to_the_next_conduction_band_eV": 1.46, "hole_mass_mₑ": 1.8, "hole_masses_by_direction_mₑ": {"in the ab plane": 1.2, "along c": "over 50"}, "hole_density_of_states_mass_mₑ": 8.7, "effective_density_of_valence_states_at_300_K_per_cm3": 6.4e+20, "valence_top_at": "near k = (0.45, 0, 1)", "distance_to_the_next_valence_band_eV": 0.22}, "ground_state": {"method": "r²SCAN+rVV10", "program": "dft", "energy_above_hull_meV_per_atom": 62, "magnetic_order": "none"}, "notes_on_the_results": {"notes": ["The valence band comes within 0.02 eV of its top at the zone-boundary point k = (0.5, 0, 0.5) too.", "Holes, whose edge lies at a point near k = (0.45, 0, 1): 1.19 mₑ in the ab plane and 95 along c, with a harmonic mean of 1.77. Their band comes within 0.02 eV of that edge at the zone-boundary point k = (0.5, 0, 0.5). Their density-of-states mass, with all bands and valleys, is 8.67 mₑ. At the edge's own wavevector, the next band lies 0.45 eV lower. Among the states within 0.1 eV of the edge, that vertical distance falls to about 0.22 eV."]}, "run_times": {"this_property": ["r²SCAN+rVV10 single point with band energies, 5 runs (5 atoms, 72 k-points): from 6 s (bands at 16 k-points) to 16 s (bands at 209 k-points) on 4 vCPUs (Intel Xeon), summing to 55 s.", "r²SCAN+rVV10 single point with band energies, 2 runs (5 atoms, 72 k-points, bands at 320 k-points): 8 to 9 s each on 16 vCPUs (Intel Xeon).", "BoltzTraP2, band interpolation and Boltzmann transport (5 atoms, 4 bands, 496 irreducible k-points): 24 s on 4 vCPUs (AMD EPYC).", "Together these used 9.8 vCPU-minutes."]}}